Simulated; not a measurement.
{"formula": "Sr2Ir(OH)8", "space_group": "P2_1/c", "property": "electronic permittivity and Born charges", "method": {"name": "HSE06 perturbation theory, with the ions held, on the structure from r²SCAN, in its magnetic order", "program": "dft", "known_error": "In our tests of HSE06 on 15 magnetic insulators, beside four in which it gave no value or didn't finish, the electronic permittivity was typically 6% from the measured one, and no crystal's mean error was much over 10%, except in two compounds of Eu, whose values were 20 and 51% too high, but no tested crystal was molecular or hydrogen-bonded or had a moment on a 4d or 5d metal."}, "notes": ["The indices and the reflectance, at normal incidence, hold well below the gap and above the vibrations, and the polarisability is by Clausius and Mossotti's relation. A single permittivity is a mean over directions, and the single index and the reflectance follow from the mean electronic permittivity. The principal indices are listed lowest first, and the birefringence is their spread.", "Tensors have x along a and y in the plane of a and b, and a Born tensor is that of the atom at its site's listed position, with a row for each direction of the field. An element's sites are numbered in the structure's order.", "The structure's stability wasn't tested in HSE06.", "The values leave out spin–orbit coupling.", "The remaining notes are on the crystal's structure and ground state.", "The magnetic orders were compared without spin–orbit coupling, which is strong on Ir, and can change which is lowest.", "r²SCAN can choose the wrong magnetic order, or give one to a crystal that really has none."], "caution": "Some of these results are doubtful; see the notes after them.", "structure": {"cell": {"a": 5.966, "b": 11.012, "c": 5.955, "beta": 112.73}, "sites": [["Sr", "4e", 0.2768, 0.1263, 0.6065], ["Ir", "2a", 0, 0, 0], ["O", "4e", 0.0224, 0.1695, 0.8758], ["O", "4e", 0.1144, 0.5629, 0.2495], ["O", "4e", 0.3485, 0.0272, 0.2324], ["O", "4e", 0.4388, 0.7299, 0.4715], ["H", "4e", 0.1393, 0.695, 0.734], ["H", "4e", 0.2395, 0.6259, 0.3346], ["H", "4e", 0.3611, 0.7406, 0.0761], ["H", "4e", 0.411, 0.0912, 0.1607]], "relaxed_in": "r²SCAN", "starting_structure": "a measured one from the Crystallography Open Database"}, "values": {"electronic_permittivity": 3.02, "refractive_index": 1.74, "principal_refractive_indices": [1.726, 1.737, 1.755], "birefringence": 0.03, "reflectance_below_the_gap": 0.073, "electronic_polarisability_Å3_per_formula_unit": 17.4, "electronic_permittivity_tensor": [[3.08, 0, -0.02], [0, 3.02, 0], [-0.02, 0, 2.98]], "born_charges_e": [{"site": "Sr", "mean": 2.5, "tensor": [[2.49, 0.14, -0.04], [0.19, 2.36, -0.07], [-0.04, -0.08, 2.66]]}, {"site": "Ir", "mean": 3.23, "tensor": [[3.49, 0.09, -0.54], [-0.13, 3.2, 0.25], [-0.39, 0.35, 3.01]]}, {"site": "O1", "mean": -1.42, "tensor": [[-1.02, -0.13, 0.19], [-0.01, -2.04, 0.5], [0.07, 0.47, -1.2]]}, {"site": "O2", "mean": -1.68, "tensor": [[-1.87, -0.43, 0.45], [-0.42, -1.53, 0.26], [0.45, 0.27, -1.62]]}, {"site": "O3", "mean": -1.34, "tensor": [[-1.78, -0.04, -0.54], [0, -0.91, -0.24], [-0.51, -0.25, -1.34]]}, {"site": "O4", "mean": -1.65, "tensor": [[-1.68, -0.37, -0.28], [-0.19, -1.68, 0.04], [-0.14, 0.14, -1.58]]}, {"site": "H1", "mean": 0.49, "tensor": [[0.47, 0.19, 0.16], [0.32, 0.42, 0.26], [0.25, 0.21, 0.57]]}, {"site": "H2", "mean": 0.69, "tensor": [[0.8, 0.62, 0.43], [0.51, 1.0, 0.4], [0.21, 0.17, 0.28]]}, {"site": "H3", "mean": 0.38, "tensor": [[0.32, -0.09, 0.02], [-0.08, 0.33, 0], [0.01, -0.03, 0.49]]}, {"site": "H4", "mean": 0.41, "tensor": [[0.52, 0.17, -0.12], [0.13, 0.47, -0.03], [-0.09, 0.04, 0.23]]}]}, "ground_state": {"method": "r²SCAN", "program": "dft", "energy_above_hull_meV_per_atom": 0, "magnetic_order": "ferromagnetic", "kind_of_order_is_decided_in_this_method": false}, "notes_on_the_results": {"notes": ["Where the gap without exact exchange is narrow or closed, as it is here, HSE06's electronic permittivity can be far off.", "The remaining notes are on the crystal's structure and ground state.", "The magnetic order is undecided, since the lowest states are too close to rank with confidence.", "The gap depends on the order: in r²SCAN and on the same k-points, another state, with opposed spins and no net moment, has a gap that is 0.06 eV wider.", "Without a U, the gap in r²SCAN of a compound with moments on an open d shell can be several times too narrow."]}, "run_times": {"this_property": ["HSE06 single point (38 atoms, 24 k-points, spin-polarised): 86 s on 16 vCPUs (Intel Xeon).", "HSE06 DFPT permittivity and Born charges with their ground state (38 atoms, 24 k-points, further k-points of its own for the field's response, spin-polarised): 11 min on 32 vCPUs (Intel Xeon).", "Together these used 6.2 vCPU-hours."]}}